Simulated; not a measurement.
{"formula": "Zr5Si1.5Pt1.5", "space_group": "P6_3/mcm", "property": "random alloy", "of": {"alloy": "Zr5(Si1-xPtx)3", "x": 0.5}, "method": {"name": "r²SCAN on a special quasirandom cell of 64 atoms, at 0 K and without the entropy of mixing", "program": "The DFT code, and icet 4.0 for the arrangement", "known_error": "We have no test on such alloys, and in our tests on eight alloys of two metals, the mixing energy missed the measured or fitted one by 17 meV per atom on average, and by 48 in Cu–Au."}, "notes": ["The distances are means over each shared site's 11 nearest atoms.", "The formation energy is relative to ω-Zr (lower in r²SCAN than its usual form), fcc Pt and diamond Si."], "structure": {"cell": {"a": 8.1, "c": 5.524}, "sites": [["Zr", "4d", "1/3", "2/3", 0], ["Zr", "6g", 0.2471, 0, 0.25], [{"Si": 0.5, "Pt": 0.5}, "6g", 0.6097, 0, 0.25]], "relaxed_in": "r²SCAN", "starting_structure": "one between the relaxed Zr5Si3 and Zr5Pt3, both begun in the structure of Zr5Si3, which is a measured one from the Crystallography Open Database"}, "values": {"mixing_energy_meV_per_atom": 39.4, "interaction_parameter_eV_per_shared_site": 0.42, "formation_energy_eV_per_atom": -0.847, "density_g_per_cm3": 8.37, "volume_Å3_per_atom": 19.62, "volume_above_vegards_law_percent": 0.1, "mean_nearest_neighbour_distances_Å": {"Zr–Si": 2.86, "Zr–Pt": 2.9, "Si–Si": 3.34, "Si–Pt": 3.37, "Pt–Pt": 3.1}}, "ground_state": {"method": "r²SCAN", "program": "dft", "energy_above_hull_meV_per_atom": 75}, "notes_on_the_results": {"notes": ["Among measured and predicted phases the hull is of Zr2Si (I4/mcm), ZrPt (Cmcm) and Zr2Pt (I4/mcm), and lies 36 meV per atom below the end members in this structure, from which the mixing energy is taken.", "The mixing energy takes the end members on the cell's own k-points, and would be 40.0 meV per atom with them on their usual meshes. In our tests on small cells of metals, the k-points left errors of up to 4 meV per atom in the mixing energy.", "Neither end member was found to have moments, and the cell was calculated without spin. Another cell, which was started with parallel spins on Pt, gave a mixing energy of 39.4 meV per atom, at x = 0.5.", "The structure is the supercell's average, in Zr5Si3's symmetry, and the atoms lie up to 0.23 Å from its sites. A learned potential took the relaxation's first steps, and DFT finished it."]}, "run_times": {"this_property": ["r²SCAN single point, 9 runs (16 atoms): from 9 s (175 k-points, light settings) to 72 s (175 k-points, spin-polarised, light settings) on 4 vCPUs, summing to 3.3 min.", "r²SCAN single point, 4 runs: from 18 s (16 atoms, 441 k-points) to 32 s (32 atoms, 100 k-points, spin-polarised, light settings) on 16 vCPUs, summing to 1.7 min.", "r²SCAN relaxation (16 atoms, 175 k-points, 4 steps): 18 s on 4 vCPUs (Intel Xeon 6975P-C).", "r²SCAN single point with band energies (16 atoms, 175 k-points, bands at 96 k-points): 31 s on 4 vCPUs (AMD EPYC).", "The learned potential PET-MAD, first guess at the structure, which DFT may not use (16 atoms): 12 s on 4 vCPUs (AMD EPYC).", "r²SCAN single point, 13 runs (16 atoms): from 13 s (200 k-points, light settings) to 68 s (300 k-points) on 4 vCPUs (AMD EPYC), summing to 6.5 min.", "r²SCAN single point, 9 runs: from 14 s (16 atoms, 175 k-points, spin-polarised, light settings) to 3.0 min (64 atoms, 75 k-points) on 16 vCPUs (AMD EPYC), summing to 9.0 min.", "r²SCAN relaxation, 5 runs: from 16 s (16 atoms, 175 k-points, 6 steps) to 10 min (64 atoms, 40 k-points, spin-polarised, 5 steps) on 16 vCPUs (AMD EPYC), summing to 25 min.", "r²SCAN single point with band energies (16 atoms, 200 k-points, bands at 78 k-points): 16 s on 16 vCPUs (AMD EPYC).", "The learned potential PET-OMat, relaxations of the shaken end members, with the choice of their supercell (64 atoms): 24 s on 4 vCPUs (AMD EPYC).", "icet and the learned potential PET-OMat, search for a special quasirandom structure, and its relaxation to start DFT from (64 atoms): 30 s on 4 vCPUs (AMD EPYC).", "Together these used 10 vCPU-hours.", "Its runs, timed or not, include those on its pure end members."]}}